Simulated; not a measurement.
{"material": "amorphous SiO₂/largely crystalline HfO₂ with an oxide layer of 50% Be and 50% Ho, at 10.9×10¹⁴ cations/cm²", "family": "thinner and thicker dipole layers between amorphous silica and largely crystalline hafnia", "design": {"dopant": "Ho", "codopant": "Be", "share": 50, "cations": 12}, "added_cations_1e14_per_cm2": {"Be": 5.44, "Ho": 5.44}, "method": "Learned potentials made this structure. NEP89 quenched the two films, and PET-MAD relaxed them, and then, with every mass set to 25 u, melted the middle of the stack at 5000 K, held it at 3200 K for 4.5 ps, cooled it to 1400 K in 9 ps and then to 100 K, and relaxed it. r²SCAN in our DFT code at 500 eV (PAW, Γ point, dipole correction) then relaxed it for up to 12 steps, towards 0.12 eV/Å. Atoms tagged 0 stayed where the potentials put them, and those tagged 2 moved as one body. The undoped stacks' and crystalline oxides' values were calculated beforehand in our DFT code, with the same PAW files. A threshold shift is the vacuum step of a blank, which is the same stack with a layer of HfO₂, less this stack's. The learned potential is poor for open 4f shells, so it melted Y in place of Ho, and only the DFT relaxation tells the two apart. There Ho is trivalent, with its 4f electrons held in the core, so their levels are left out of the gap. The blank's layer has as many cations as this one. What HSE06 adds to the blank is taken from a blank with eight. No cell was tested for whether bonds still join the silica to the hafnia.", "check_against_measurements": "At this dose the method failed its check. With La, Al and Y, mean shifts from the blank were 0.37 V off, where predicting no shift gives 0.29, though the three came out in the measured order. From the stack with no layer, which wasn't the check's zero, they were 0.20 V off. The measured values were interpolated or scaled from other doses, and the other elements and quantities are unchecked at this one. No measured shift was compared for Be. No measured shift was compared for Ho.", "limits": "There is no silicon channel, gate metal or fixed charge, and the layer was put at the interface by hand. The potentials have no explicit long-range electrostatics. PET-MAD's energies favour large dipoles more than r²SCAN's do, so it probably exaggerates differences between layers. The slab's free faces can set its gap. The melt's height is fixed by an assumed volume for each oxide, which the added thickness mostly repeats.", "note": "This is one small glass. Its step scatters from glass to glass by 0.6 to 1.2 V, depending on the layer, so only the mean of many is a prediction. A state's shares are as our DFT code divides it among the atoms, and another division would give other shares.", "caution": "Some of these results are doubtful; see the notes after them.", "zero_of_the_shifts": "The blank only adds HfO₂ to HfO₂, which should shift nothing, yet its vacuum step lies 0.41 ± 0.05 V from that of the stack with no layer, for an unknown cause. So the zero of these shifts is unsure by about that much, and those from the blank were mostly more negative than the measured ones. This layer's mean shift is negative from the blank and positive from the stack with no layer, so the calculation doesn't show which way it moves a threshold.", "threshold_shift_of_all_cells_V": {"mean": -0.375, "standard_error": 0.075, "cells": 128, "mean_from_the_stack_with_no_layer": 0.035}, "r2SCAN": {"vacuum_step_hafnia_less_silica_eV": -0.422, "slab_gap_eV": 4.208, "highest_filled_state_shares": {"O": 0.96, "Si": 0.0, "Hf": 0.04, "Be": 0.0, "Ho": 0.0}, "lowest_empty_state_shares": {"O": 0.63, "Si": 0.15, "Hf": 0.06, "Be": 0.05, "Ho": 0.12}, "threshold_shift_V": -0.917, "largest_force_left_eV_per_angstrom": 0.071, "dopants": {"Be": {"effective_coordination_number": 3.18, "oxygen_bond_angstrom": 1.585, "share_of_its_oxygens_on_Si": 0.38, "share_of_its_oxygens_on_Hf": 0.5}, "Ho": {"effective_coordination_number": 5.67, "oxygen_bond_angstrom": 2.294, "share_of_its_oxygens_on_Si": 0.57, "share_of_its_oxygens_on_Hf": 0.5}}, "Si_O_Si_bridges": 39, "oxygens_on_one_Si": 18, "O_O_bonds": 0}, "structure_from_the_learned_potentials": {"cell_angstrom": [10.5, 10.5, 29.0], "elements": "O O O O O O O O O O Si O O Si O Si O Si Si Si O O Si O Si Si O O O O O O O O O Si Si Si Si O O O O Si Si Si Si O O O O O O Si O Si Si Si O Si Si O O O Si O O O O O O O Hf O O Hf O O O Hf Hf O Hf O Hf Hf Hf Hf O Hf O O Hf O O O Hf Hf Hf O O O O O O O O O O O O Hf Hf O Hf Hf O O O Hf O O Hf O O O O O Hf O O O O O O Hf O O Hf O O O O Hf Be O O O Be O Ho O O O Be Be Ho O Ho Ho Ho O O O O Be Be Ho O O O", "tags": "000000101001100110010111001110000001011111110011010100101011101010111111111211222211112211212122112222211112221211221211111121212122122122112222111111111111111111111111111", "positions_angstrom": [[5.554, 1.892, 6.052], [6.562, 4.452, 5.544], [10.26, 9.547, 7.49], [0.335, 1.472, 8.608], [4.855, 10.169, 7.417], [3.696, 0.195, 5.076], [10.123, 3.838, 11.32], [0.95, 10.071, 5.163], [3.651, 3.098, 14.012], [6.982, 8.707, 7.518], [5.445, 3.518, 6.347], [6.626, 6.168, 15.312], [6.156, 1.378, 9.491], [2.313, 3.588, 5.98], [0.058, 5.784, 7.755], [3.401, 7.017, 9.159], [6.262, 3.618, 14.228], [0.138, 5.9, 6.141], [1.889, 1.726, 8.212], [7.436, 7.473, 15.841], [4.656, 7.613, 8.322], [1.92, 7.754, 8.904], [3.401, 3.346, 15.604], [8.165, 3.925, 9.406], [2.177, 0.62, 5.536], [10.296, 10.442, 8.818], [7.59, 4.296, 11.932], [1.826, 9.436, 12.307], [9.059, 2.739, 14.153], [8.821, 9.131, 5.459], [3.919, 3.954, 5.889], [5.776, 3.847, 7.936], [0.394, 7.495, 5.791], [2.238, 0.575, 7.145], [6.264, 9.827, 5.276], [7.594, 0.76, 10.062], [7.304, 8.705, 5.904], [4.638, 0.785, 9.897], [1.158, 6.255, 8.878], [2.152, 4.974, 11.883], [4.898, 4.945, 12.263], [6.224, 5.509, 10.001], [3.319, 6.825, 13.382], [3.473, 5.901, 12.04], [7.601, 5.665, 5.987], [6.919, 4.729, 8.74], [9.475, 1.179, 13.877], [8.677, 0.345, 8.927], [7.612, 5.646, 7.609], [2.682, 5.562, 8.755], [9.173, 5.46, 5.54], [9.876, 8.767, 12.624], [2.057, 3.175, 7.528], [10.387, 9.056, 5.947], [0.25, 9.861, 10.249], [5.102, 0.3, 5.933], [6.446, 5.448, 11.607], [5.566, 8.991, 8.282], [3.781, 6.837, 10.756], [0.329, 9.888, 11.883], [8.599, 3.458, 10.89], [7.103, 7.134, 5.45], [6.967, 6.714, 12.38], [1.957, 2.213, 5.114], [0.508, 5.172, 11.675], [1.336, 4.87, 5.63], [5.02, 9.645, 9.711], [10.432, 5.843, 13.027], [4.407, 1.041, 11.463], [0.422, 6.075, 10.315], [3.214, 1.431, 9.232], [8.289, 1.909, 11.02], [5.945, 4.662, 16.64], [10.447, 1.284, 17.957], [8.306, 6.866, 20.242], [1.311, 7.108, 22.391], [9.023, 7.037, 15.656], [1.3, 4.371, 19.993], [8.311, 5.743, 23.867], [10.061, 4.443, 23.496], [4.814, 1.859, 22.394], [4.814, 5.74, 23.864], [10.072, 5.484, 19.665], [8.606, 1.824, 19.971], [8.476, 2.876, 18.201], [5.065, 8.79, 17.842], [6.559, 9.692, 23.493], [6.564, 4.447, 23.494], [1.333, 6.726, 15.812], [4.827, 2.054, 18.372], [6.56, 8.22, 22.102], [8.295, 4.453, 19.56], [1.31, 1.858, 22.396], [1.396, 6.894, 20.206], [1.31, 8.548, 23.916], [8.309, 0.49, 23.871], [3.09, 0.05, 19.926], [10.031, 0.379, 19.806], [10.059, 9.694, 23.494], [3.062, 2.969, 22.11], [10.061, 2.97, 22.108], [8.308, 8.549, 23.914], [4.815, 3.3, 23.921], [7.202, 8.783, 14.872], [2.783, 6.452, 17.999], [4.817, 6.352, 20.299], [7.845, 4.068, 16.386], [4.808, 0.49, 23.866], [10.061, 8.219, 22.104], [3.061, 8.221, 22.104], [3.442, 3.722, 18.75], [8.311, 7.108, 22.389], [3.049, 5.482, 19.785], [8.906, 9.618, 18.965], [4.81, 7.108, 22.39], [3.062, 4.443, 23.496], [10.252, 3.88, 18.137], [1.312, 5.739, 23.865], [2.084, 2.668, 16.244], [6.756, 5.741, 19.803], [10.355, 6.682, 18.077], [1.343, 1.651, 20.266], [1.416, 7.983, 18.412], [1.299, 9.602, 19.609], [8.312, 3.3, 23.921], [4.279, 8.994, 19.618], [10.058, 5.691, 21.909], [5.37, 0.427, 14.74], [8.311, 1.857, 22.396], [4.596, 1.52, 20.248], [1.31, 3.297, 23.924], [3.054, 0.442, 21.91], [3.601, 4.952, 15.957], [3.061, 5.692, 21.91], [10.057, 0.441, 21.911], [1.49, 2.848, 18.618], [4.811, 8.548, 23.917], [6.558, 0.442, 21.91], [6.81, 1.767, 14.992], [0.259, 8.868, 16.888], [1.308, 0.489, 23.868], [6.563, 5.692, 21.906], [6.564, 2.97, 22.107], [3.06, 9.695, 23.494], [4.432, 7.732, 14.03], [5.142, 8.842, 13.255], [6.33, 3.414, 18.389], [2.389, 9.552, 14.831], [2.53, 5.988, 16.506], [7.723, 1.422, 16.738], [3.685, 0.023, 13.096], [2.855, 1.175, 18.205], [2.969, 9.059, 17.334], [10.154, 0.468, 15.169], [5.68, 9.363, 14.711], [4.922, 3.777, 13.481], [8.405, 4.802, 14.328], [7.382, 9.968, 10.965], [8.739, 9.927, 16.926], [7.578, 8.83, 12.633], [1.448, 0.363, 16.451], [4.628, 8.259, 15.582], [10.407, 0.836, 12.558], [7.069, 8.25, 17.238], [4.826, 2.792, 16.332], [3.219, 8.84, 15.853], [10.379, 7.169, 16.541], [1.078, 7.764, 13.834], [5.922, 6.076, 17.979], [7.937, 0.561, 13.765], [5.396, 0.163, 17.752]]}, "structure_after_r2SCAN": {"cell_angstrom": [10.5, 10.5, 29.0], "elements": "O O O O O O O O O O Si O O Si O Si O Si Si Si O O Si O Si Si O O O O O O O O O Si Si Si Si O O O O Si Si Si Si O O O O O O Si O Si Si Si O Si Si O O O Si O O O O O O O Hf O O Hf O O O Hf Hf O Hf O Hf Hf Hf Hf O Hf O O Hf O O O Hf Hf Hf O O O O O O O O O O O O Hf Hf O Hf Hf O O O Hf O O Hf O O O O O Hf O O O O O O Hf O O Hf O O O O Hf Be O O O Be O Ho O O O Be Be Ho O Ho Ho Ho O O O O Be Be Ho O O O", "tags": "000000101001100110010111001110000001011111110011010100101011101010111111111211222211112211212122112222211112221211221211111121212122122122112222111111111111111111111111111", "positions_angstrom": [[5.554, 1.892, 6.052], [6.562, 4.452, 5.544], [10.26, 9.547, 7.49], [0.335, 1.472, 8.608], [4.855, 10.169, 7.417], [3.696, 0.195, 5.076], [10.118, 3.758, 11.277], [0.95, 10.071, 5.163], [3.651, 2.591, 13.782], [6.982, 8.707, 7.518], [5.445, 3.518, 6.347], [6.551, 5.824, 15.131], [6.16, 1.348, 9.441], [2.313, 3.588, 5.98], [0.058, 5.784, 7.755], [3.404, 6.988, 9.137], [6.198, 3.328, 13.988], [0.138, 5.9, 6.141], [1.889, 1.726, 8.212], [7.409, 7.113, 15.63], [4.656, 7.613, 8.322], [1.923, 7.73, 8.92], [3.384, 2.884, 15.369], [8.158, 3.891, 9.374], [2.177, 0.62, 5.536], [10.296, 10.442, 8.818], [7.591, 4.244, 11.894], [1.887, 9.371, 12.278], [9.04, 2.494, 14.061], [8.821, 9.131, 5.459], [3.919, 3.954, 5.889], [5.776, 3.847, 7.936], [0.394, 7.495, 5.791], [2.238, 0.575, 7.145], [6.264, 9.827, 5.276], [7.58, 0.718, 10.029], [7.304, 8.705, 5.904], [4.644, 0.778, 9.882], [1.176, 6.229, 8.863], [2.157, 4.832, 11.824], [4.865, 4.778, 12.171], [6.219, 5.49, 9.987], [3.328, 6.705, 13.305], [3.466, 5.77, 11.977], [7.601, 5.665, 5.987], [6.919, 4.729, 8.74], [9.505, 0.961, 13.741], [8.688, 0.351, 8.908], [7.612, 5.646, 7.609], [2.694, 5.548, 8.676], [9.173, 5.46, 5.54], [9.929, 8.654, 12.534], [2.057, 3.175, 7.528], [10.387, 9.056, 5.947], [0.302, 9.78, 10.183], [5.102, 0.3, 5.933], [6.404, 5.364, 11.592], [5.566, 8.991, 8.282], [3.782, 6.736, 10.717], [0.4, 9.775, 11.812], [8.595, 3.402, 10.85], [7.103, 7.134, 5.45], [6.902, 6.631, 12.366], [1.957, 2.213, 5.114], [0.518, 5.086, 11.637], [1.336, 4.87, 5.63], [4.999, 9.638, 9.701], [10.443, 5.774, 12.962], [4.468, 1.057, 11.448], [0.45, 6.0, 10.288], [3.219, 1.43, 9.226], [8.244, 1.865, 11.007], [5.801, 4.336, 16.422], [10.396, 0.789, 17.716], [8.203, 6.222, 19.948], [1.23, 6.474, 22.115], [8.946, 6.535, 15.394], [1.201, 3.831, 19.746], [8.23, 5.108, 23.591], [9.98, 3.809, 23.22], [4.733, 1.225, 22.118], [4.733, 5.106, 23.587], [9.977, 4.987, 19.391], [8.525, 1.193, 19.685], [8.459, 2.359, 18.024], [5.156, 8.265, 17.716], [6.478, 9.058, 23.217], [6.483, 3.812, 23.218], [1.278, 6.238, 15.577], [4.798, 1.589, 18.147], [6.479, 7.585, 21.825], [8.296, 3.834, 19.41], [1.23, 1.223, 22.119], [1.298, 6.36, 19.906], [1.229, 7.914, 23.64], [8.228, -0.144, 23.594], [3.108, -0.519, 19.629], [10.025, -0.19, 19.541], [9.978, 9.06, 23.218], [2.981, 2.335, 21.833], [9.981, 2.335, 21.832], [8.227, 7.915, 23.637], [4.734, 2.665, 23.644], [7.29, 8.49, 14.722], [2.699, 5.91, 17.733], [4.73, 5.726, 20.038], [7.634, 3.552, 16.127], [4.727, -0.144, 23.59], [9.98, 7.585, 21.828], [2.98, 7.586, 21.828], [3.362, 3.218, 18.499], [8.23, 6.473, 22.112], [2.947, 4.946, 19.526], [9.065, 8.994, 18.595], [4.729, 6.474, 22.113], [2.982, 3.809, 23.22], [10.191, 3.384, 17.848], [1.231, 5.104, 23.588], [2.072, 2.2, 15.998], [6.641, 5.05, 19.533], [10.256, 6.198, 17.77], [1.286, 1.088, 19.993], [1.34, 7.446, 18.094], [1.302, 9.073, 19.276], [8.231, 2.666, 23.644], [4.36, 8.462, 19.486], [9.978, 5.056, 21.632], [5.473, 0.218, 14.634], [8.23, 1.223, 22.12], [4.542, 0.999, 19.99], [1.23, 2.663, 23.647], [2.973, -0.193, 21.633], [3.574, 4.507, 15.669], [2.98, 5.058, 21.633], [9.976, -0.193, 21.634], [1.426, 2.345, 18.39], [4.73, 7.914, 23.641], [6.478, -0.192, 21.633], [6.897, 1.583, 14.873], [0.264, 8.386, 16.406], [1.227, -0.145, 23.592], [6.482, 5.057, 21.63], [6.483, 2.336, 21.83], [2.979, 9.061, 23.218], [4.482, 7.614, 13.849], [5.182, 8.751, 13.116], [6.188, 3.137, 18.269], [2.547, 9.287, 14.742], [2.469, 5.512, 16.234], [7.689, 0.978, 16.618], [3.764, -0.019, 13.072], [2.85, 0.698, 17.942], [3.012, 8.531, 17.211], [10.211, 0.183, 14.976], [5.763, 9.169, 14.582], [4.875, 3.397, 13.233], [8.341, 4.549, 14.2], [7.377, 9.89, 10.872], [8.769, 9.53, 16.618], [7.639, 8.704, 12.508], [1.442, -0.071, 16.286], [4.769, 8.019, 15.426], [10.429, 0.736, 12.408], [7.144, 7.854, 17.049], [4.807, 2.397, 16.136], [3.384, 8.575, 15.754], [10.316, 6.658, 16.241], [1.081, 7.665, 13.84], [5.86, 5.764, 17.756], [7.989, 0.304, 13.637], [5.369, -0.324, 17.611]]}, "notes_on_the_results": {"known_limit": "Where our DFT code holds a lanthanide's 4f shell in the core, it uses pslibrary's PAW files with an added f projector. That projector was set by agreement with VASP, so a repeat in VASP isn't wholly independent. "}, "run_times": ["melt and quench of 2 cells with the learned potential PET-MAD, 64 runs (171 atoms): 2,297 to 5,352 s each on 4 vCPUs (AMD EPYC, Intel Xeon).", "r²SCAN relaxation in our DFT code, 128 runs (171 atoms): 134 to 730 s each on 16 vCPUs (AMD EPYC, Intel Xeon).", "HSE06 single point in our DFT code, 4 runs (171 atoms): 404 to 484 s each on 16 vCPUs (AMD EPYC)."]}